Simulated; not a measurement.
{"formula": "NaLaRhH5", "space_group": "P4/nmm", "property": "band gap", "method": {"name": "HSE06, without phonons or spin–orbit coupling, but for the values that name the coupling", "program": "dft", "known_error": "In our tests on 13 compounds of Ru, Rh or Os without moments, to which it gave under 2.3 eV, HSE06's gap was always wider than the measured one, by 0.35 eV on average."}, "structure": {"origin_choice": 2, "cell": {"a": 5.197, "c": 7.561}, "sites": [["Na", "2a", 0.75, 0.25, 0], ["La", "2b", 0.75, 0.25, 0.5], ["Rh", "2c", 0.25, 0.25, 0.2648], ["H", "2c", 0.25, 0.25, 0.0427], ["H", "8j", 0.0231, 0.0231, 0.2615]], "relaxed_in": "r²SCAN", "starting_structure": "a calculated one, made by putting other elements into a structure from the Materials Project or the Crystallography Open Database and relaxing it with the learned potential PET-OMat"}, "values": {"band_gap_eV": 0.69, "gap_type": "indirect", "valence_top_at": "A", "conduction_bottom_at": "Γ", "least_direct_gap_eV": 0.84, "least_direct_gap_at": "A", "band_gap_with_spin_orbit_eV": 0.7}, "ground_state": {"method": "r²SCAN", "program": "dft", "energy_above_hull_meV_per_atom": 56, "band_gap_eV": 0.37, "magnetic_order": "none"}, "notes_on_the_results": {"notes": ["The gap with spin–orbit coupling is HSE06's, plus the 0.01 eV that the coupling adds to the gap in r²SCAN on this structure."]}, "run_times": {"this_property": ["HSE06 single point with band energies (16 atoms, 72 k-points, bands at 2 k-points): 18 s on 16 vCPUs (Intel Xeon).", "HSE06 single point (16 atoms, 72 k-points): 16 s on 16 vCPUs (Intel Xeon).", "r²SCAN+SOC single point with band energies (16 atoms, 72 k-points, with a search for the band edges over many further k-points): 12 s on 16 vCPUs (Intel Xeon).", "Together these used 12 vCPU-minutes.", "Of these, the runs added for a study of the band edges with spin–orbit coupling (methods run: r²SCAN+SOC) used 3.2 vCPU-minutes.", "A calculation may also rest on runs that weren't added for it."]}}